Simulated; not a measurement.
{"formula": "TaW3", "space_group": "P4/mmm", "property": "electron–phonon coupling and superconductivity", "method": {"name": "Harmonic phonons and their coupling to the electrons by linear response in r²SCAN, without spin–orbit coupling, and then the isotropic Eliashberg equations, with an assumed μ* of 0.13, the conventional value (arXiv:cond-mat/9604124), which we take at the phonons' root mean square energy", "program": "dft", "known_error": "In our tests on 39 superconductors it gave 0.3 to 5.5 times the measured transition temperature, and typically 1.3 times, on 20 its λ was typically 1.5 times the value inferred from experiment, and a few metals that hardly superconduct, or don't, got transitions of up to 12 K."}, "notes": ["The mesh of phonons stands for a supercell 11 Å wide. The electrons' smearing of 0.4 eV, with which the phonons were calculated, can hide a weak charge-density wave. For the sums over the Fermi surface, the phonons and their coupling were interpolated onto a much denser mesh.", "Spin–orbit coupling is left out, which may matter with Ta and W.", "A transition temperature of zero means that none was found down to 0.1 K."], "structure": {"cell": {"a": 4.518, "c": 3.197}, "sites": [["Ta", "1a", 0, 0, 0], ["W", "1c", 0.5, 0.5, 0], ["W", "2e", 0, 0.5, 0.5]], "relaxed_in": "r²SCAN", "starting_structure": "a calculated one from the Alexandria database"}, "values": {"electron_phonon_coupling_lambda": 0.16, "lambda_by_the_element_that_moves": {"Ta": 0.04, "W": 0.12}, "three_lowest_branches_share_of_lambda_percent": 28, "most_strongly_coupled_share_of_the_zone_that_gives_half_of_lambda_percent": 34, "superconducting_temperature_K": 0.0, "superconducting_temperature_at_other_mu_star_K": {"0.10": 0, "0.16": 0}, "superconducting_temperature_anisotropic_K": 0.0, "sommerfeld_coefficient_with_phonon_enhancement_mJ_per_K2_per_mol_of_formula_units": 3.5, "states_of_both_spins_at_fermi_level_per_eV_per_atom": 0.32, "plasma_energy_eV": 6.7, "root_mean_square_fermi_speed_1e6_m_per_s": 0.92, "coupling_weighted_logarithmic_mean_phonon_energy_meV": 18, "coupling_weighted_root_mean_square_phonon_energy_meV": 20, "lambda_times_mean_square_phonon_energy_meV2": 63, "phonon_energy_below_which_half_of_lambda_lies_meV": 20, "highest_phonon_energy_meV": 27}, "ground_state": {"method": "r²SCAN", "program": "dft", "energy_above_hull_meV_per_atom": 8, "magnetic_order": "none"}, "notes_on_the_results": {"notes": ["With an eighth of the points on the mesh for the Fermi surface, λ comes out within 1%. The full mesh's density of states is within 3% of the converged one. The phonons' own mesh wasn't refined."]}, "run_times": {"this_property": ["r²SCAN single point (4 atoms, 175 k-points): 5 s on 4 vCPUs (AMD EPYC).", "r²SCAN relaxation (4 atoms, 512 k-points, 3 steps): 7 s on 4 vCPUs (AMD EPYC).", "r²SCAN relaxation (4 atoms, 3,328 k-points, 3 steps): 5 s on 16 vCPUs (AMD EPYC).", "r²SCAN DFPT electron–phonon coupling with its ground state, Boltzmann resistivity and Eliashberg equations (4 atoms, 432 k-points, 16-point q-mesh, 8,192-point fine k- and q-mesh): 7.6 min on 16 vCPUs (AMD EPYC).", "Together these used 2.1 vCPU-hours."]}}